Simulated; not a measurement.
{"molecule": "HfCl4(py)", "what": "How tetrachloro(pyridine)hafnium ionises, takes up an electron and breaks into ions, in the gas", "formula": "C5H5Cl4HfN", "ligands": {"py": "pyridine"}, "about": "Each species is calculated as one molecule in vacuum, in its lowest form found. Molecules are chosen to fill series, and some have never been made.", "series": ["The ions of MCl4(py), in the gas", "The ions of Hf(py)X4, in the gas", "The ions of HfCl4L (L neutral), in the gas", "Ions by the loss of Cl from MCl4(py), in the gas", "Ions by the loss of X from Hf(py)X4, in the gas", "Ions by the loss of Cl from HfCl4L (L neutral), in the gas", "Ions by the loss of py from MCl4(py), in the gas", "Ions by the loss of py from Hf(py)X4, in the gas", "Ions by the loss of L from HfCl4L (L neutral), in the gas"], "method": {"program": "PySCF 2.15.1, with density fitting. Our own code converges most of its orbitals, by direct minimisation, moves the atoms, and does some of its sums in a faster order.", "structures": "Relaxed in ωB97X-D3(BJ) and def2-TZVP (def2-SVP on C and H past 12 atoms), with core potentials beyond Kr, and with diffuse s and p functions for an anion. Differences of its forces gave the harmonic vibrations. Hirshfeld's charges and spins rest on spherical, spin-restricted Hartree–Fock atoms in their ground configurations, with fractional fillings.", "search": "A neutral's shapes, conformers and spins were searched with the learned potential OrbMol-v2, and then with DFT. Each ion was relaxed in its likely spins, first in def2-SVP, from the neutral's structure, from forms that the potential proposed and, with up to 8 atoms, from stretched and bent ones. It's the lowest form that any start reached, even if its bonds changed. Other isomers weren't searched for, and may lie lower.", "energies": "Differences of single points on those structures, with all electrons and scalar relativity (X2C), in x2c-TZVPPall with diffuse s, p and d functions (on H, x2c-TZVPall with a diffuse s). Each electronic state is the lowest found in ωB97X-D3(BJ), and the other methods start from it. Open shells are unrestricted, and so is a singlet where that was found to lower it. The main method is ωB97M-V, whose VV10 term is added after convergence, and B2GP-PLYP is a double hybrid. Each species has the spin that is lowest in ωB97M-V, unless all three other functionals put another lower. PBE0, and r²SCAN more so, tend to spread a hole or an extra electron too widely, which makes such ions too stable. An anion counts only if it holds its electron, in ωB97M-V and at its own structure, since the energy of one that doesn't depends on the basis.", "shared_terms": "Every method's value includes the same spin–orbit shift, from two-component X2C with Boettger's screening, in a split-valence basis, with 30% exact and 70% non-collinear Slater exchange, whose spin part is scaled where a transition metal's spin would otherwise change. In tests that scaling itself lowered a state by up to 0.14 eV (2% of an ionisation energy), and which states had it isn't recorded. The shift can also miss much of a degenerate level's lowering, which matters most in small radicals of heavy metals. Adiabatic values and thresholds are for 0 K, with the same unscaled zero-point energies. Vertical ones have none. An affinity is positive where the anion lies below the neutral.", "neutrals_whose_search_was_refined_in_PBE0-D3(BJ)_in_dft": ["HfCl4(py)", "HfCl4", "pyridine"]}, "checks_against_measurements": ["On 24 measured vertical ionisation energies of transition metals' compounds (d⁰ and d¹⁰ halides and oxides, metallocenes and two carbonyls), ωB97M-V is off by a mean of 0.22 eV (2.3%), which passes the limit of 5% that was set beforehand, as do its trends. It had no case like this one, so this counts as unchecked.", "On 23 measured adiabatic ionisation energies of transition metals' compounds (small oxides, carbonyls, Cp compounds and three monofluorides), ωB97M-V is off by a mean of 0.22 eV (2.9%), which passes the limit of 5% that was set beforehand, as do its trends. It had no case like this one, so this counts as unchecked.", "On 36 measured adiabatic electron affinities of transition metals' compounds (mostly oxides and carbonyls, with only two halides), ωB97M-V is off by a mean of 0.20 eV (9.8%), which passes the limit of 12% that was set beforehand, as do its trends. It had no case like this one, so this counts as unchecked.", "On 14 measured vertical detachment energies (two thirds of them of metal halides' closed-shell anions), ωB97M-V is off by a mean of 0.13 eV (2.7%), but that is too few to judge. It gave no value for 1 more. Its mean signed error is -2.0%, and its largest is 0.22 eV. Its differences between related molecules are 17% off, and 5 of the 5 that are clearly not zero have the right sign. The other methods' mean errors are PBE0-D3(BJ) 11.1% on 14, r²SCAN-D4 15.0% on 14, B2GP-PLYP-D3(BJ) 5.4% on 14, CCSD(T) 1.2% on 14.", "On 16 measured thresholds of dissociative ionisation (of halomethanes, three hydrides and three carbonyls), ωB97M-V is off by a mean of 0.25 eV (2.1%), which passes the limit of 3% that was set beforehand, as do its trends. It had no case like this one, so this counts as unchecked.", "Vertical affinities and the other thresholds have no check of their own."], "check_of_the_search": "120 of these molecules, of up to 25 atoms, were drawn at random and calculated again from other starts, with twice the search. Of 63 main-group ones, 59 kept their ionisation energies and adiabatic affinity within 0.05 eV (about 0.5% of an ionisation energy), and in 1 a value changed by over 0.2 eV or only one search found the ion. Of 57 with a transition metal, 54 kept their ionisation energies and adiabatic affinity within 0.05 eV (about 0.5% of an ionisation energy), and in none a value changed by over 0.2 eV or only one search found the ion.", "check_in_a_second_code": "Psi4 1.11 repeated ωB97M-V's single points for 56 small molecules drawn at random, from its own first guess and with no search for the electronic state. Of 99 adiabatic ionisation energies and affinities, 88 agree within 0.02 eV (about 0.2% of an ionisation energy, or 1% of an affinity), and 9 differ by over 0.1 eV. In 8 of those Psi4's total energies are the higher, as they would be if it stopped in a higher state. The median difference is 0.3 meV. ", "ionisation": {"vertical_ionisation_energy": {"eV": {"ωB97M-V": 10.5, "PBE0-D3(BJ)": 9.97, "r²SCAN-D4": 9.64, "B2GP-PLYP-D3(BJ)": 10.59}, "agreement": "They agree on its sign, and span 0.95 eV (9% of ωB97M-V's).", "of_which_eV": {"spin–orbit": -0.01}}, "adiabatic_ionisation_energy": {"eV": {"ωB97M-V": 9.53, "PBE0-D3(BJ)": 9.32, "r²SCAN-D4": 9.28, "B2GP-PLYP-D3(BJ)": 9.49}, "agreement": "They agree on its sign, and span 0.25 eV (3% of ωB97M-V's).", "of_which_eV": {"zero-point": 0.0, "spin–orbit": -0.01}}, "the_ion's_relaxation_from_the_neutral's_structure_in_ωB97M-V_eV": -0.95, "the_orbital_that_is_emptied_in_ωB97M-V": {"percent_on": {"C 2p": 88, "Cl 3p": 10}, "rms_radius_Å": 2.1, "without_that_electron_it_is_a": "doublet"}}, "attachment": {"vertical_electron_affinity": {"eV": {"ωB97M-V": 0.77, "PBE0-D3(BJ)": 1.02, "r²SCAN-D4": 1.11, "B2GP-PLYP-D3(BJ)": 0.75}, "agreement": "They agree on its sign, and span 0.36 eV (47% of ωB97M-V's).", "of_which_eV": {"spin–orbit": 0.01}}, "adiabatic_electron_affinity": {"eV": {"ωB97M-V": 1.44, "PBE0-D3(BJ)": 1.54, "r²SCAN-D4": 1.61, "B2GP-PLYP-D3(BJ)": 1.33}, "agreement": "They agree on its sign, and span 0.28 eV (19% of ωB97M-V's).", "of_which_eV": {"zero-point": 0.11, "spin–orbit": 0.02}}, "anion's_vertical_detachment_energy": {"eV": {"ωB97M-V": 2.14, "PBE0-D3(BJ)": 2.24, "r²SCAN-D4": 2.27, "B2GP-PLYP-D3(BJ)": 2.02}, "agreement": "They agree on its sign, and span 0.25 eV (12% of ωB97M-V's).", "of_which_eV": {"spin–orbit": 0.0}}, "the_ion's_relaxation_from_the_neutral's_structure_in_ωB97M-V_eV": -0.55, "the_extra_electron's_orbital_in_the_relaxed_anion_in_ωB97M-V": {"percent_on": {"C 2p": 70, "N 2p": 18, "Hf 5d": 8}, "rms_radius_Å": 2.2, "without_that_electron_it_is_a": "singlet"}}, "breaking": {"a_threshold_is": "The least energy that an electron has to bring, for two parts at rest in their lowest forms. An ion can appear later than that, since no barrier or rate of breaking is calculated, and attachment happens only at the molecule's resonances, which aren't calculated either. A negative threshold means that the step gives out energy. To break a bond into neutrals or an ion pair, an electron usually has to excite the molecule first, which can take several eV more than the energy given. Only the breaks that are listed were calculated, and another, such as one within a ligand or the loss of H2 or HX, may need less.", "breaks": [{"parts": [{"species": "HfCl3(py)", "name": "trichloro(pyridine)hafnium", "spins": {"HfCl3(py)": "doublet", "HfCl3(py)⁺": "singlet", "HfCl3(py)⁻": "singlet"}, "in_ωB97M-V_eV": {"adiabatic ionisation energy": 5.58, "adiabatic electron affinity, to HfCl3(py)⁻ (rearranged)": 2.17}, "notes": ["HfCl3(py)⁻ has 1 new Hf–C contact at a bonding distance (2.19 Å).", "In the search's def2-SVP, the lowest form with the neutral's bonds is a singlet 1.1 eV higher, which may not be a minimum."]}, {"species": "Cl", "name": "chlorine atom", "spins": {"Cl": "doublet", "Cl⁺": "triplet", "Cl⁻": "singlet"}, "in_ωB97M-V_eV": {"adiabatic ionisation energy": 12.99, "adiabatic electron affinity": 3.59}}], "thresholds": [{"bond dissociation energy at 0 K": "HfCl4(py) → HfCl3(py) + Cl", "eV": {"ωB97M-V": 4.79, "PBE0-D3(BJ)": 4.55, "r²SCAN-D4": 4.51, "B2GP-PLYP-D3(BJ)": 4.87}, "agreement": "They agree on its sign, and span 0.36 eV (8% of ωB97M-V's).", "of_which_eV": {"zero-point": -0.13, "spin–orbit": -0.08}}, {"dissociative ionisation": "e⁻ + HfCl4(py) → HfCl3(py)⁺ + Cl + 2 e⁻", "eV": {"ωB97M-V": 10.38, "PBE0-D3(BJ)": 10.28, "r²SCAN-D4": 10.33, "B2GP-PLYP-D3(BJ)": 10.34}, "agreement": "They agree on its sign, and span 0.10 eV (1% of ωB97M-V's).", "of_which_eV": {"zero-point": -0.04, "spin–orbit": -0.07}, "dissociation_energy_of_HfCl4(py)⁺_into_these_in_ωB97M-V_eV": 0.84}, {"dissociative ionisation": "e⁻ + HfCl4(py) → HfCl3(py) + Cl⁺ + 2 e⁻", "eV": {"ωB97M-V": 17.78, "PBE0-D3(BJ)": 17.52, "r²SCAN-D4": 17.54, "B2GP-PLYP-D3(BJ)": 17.75}, "agreement": "They agree on its sign, and span 0.26 eV (1% of ωB97M-V's).", "of_which_eV": {"zero-point": -0.13, "spin–orbit": -0.05}, "dissociation_energy_of_HfCl4(py)⁺_into_these_in_ωB97M-V_eV": 8.24}, {"dissociative attachment": "e⁻ + HfCl4(py) → HfCl3(py)⁻ (rearranged) + Cl", "eV": {"ωB97M-V": 2.63, "PBE0-D3(BJ)": 2.58, "r²SCAN-D4": 2.63, "B2GP-PLYP-D3(BJ)": 2.68}, "agreement": "They agree on its sign, and span 0.10 eV (4% of ωB97M-V's).", "of_which_eV": {"zero-point": -0.16, "spin–orbit": -0.08}, "dissociation_energy_of_HfCl4(py)⁻_into_these_in_ωB97M-V_eV": 4.07}, {"dissociative attachment": "e⁻ + HfCl4(py) → HfCl3(py) + Cl⁻", "eV": {"ωB97M-V": 1.21, "PBE0-D3(BJ)": 1.03, "r²SCAN-D4": 0.94, "B2GP-PLYP-D3(BJ)": 1.36}, "agreement": "They agree on its sign, and span 0.42 eV (35% of ωB97M-V's).", "of_which_eV": {"zero-point": -0.13, "spin–orbit": -0.04}, "dissociation_energy_of_HfCl4(py)⁻_into_these_in_ωB97M-V_eV": 2.64}, {"ion pair": "e⁻ + HfCl4(py) → HfCl3(py)⁺ + Cl⁻ + e⁻", "eV": {"ωB97M-V": 6.79, "PBE0-D3(BJ)": 6.76, "r²SCAN-D4": 6.76, "B2GP-PLYP-D3(BJ)": 6.84}, "agreement": "They agree on its sign, and span 0.08 eV (1% of ωB97M-V's).", "of_which_eV": {"zero-point": -0.04, "spin–orbit": -0.03}}]}, {"parts": [{"species": "HfCl4", "name": "hafnium tetrachloride", "spins": {"HfCl4": "singlet", "HfCl4⁺": "doublet", "HfCl4⁻": "doublet"}, "in_ωB97M-V_eV": {"adiabatic ionisation energy": 11.42, "adiabatic electron affinity": 1.18}}, {"species": "pyridine", "name": "pyridine", "spins": {"pyridine": "singlet", "pyridine⁺": "doublet"}, "in_ωB97M-V_eV": {"adiabatic ionisation energy": 9.12}, "notes": ["No form of pyridine⁻ was found that holds its electron and lies less than 1 eV above pyridine, in ωB97X-D3(BJ) and without zero-point energy."]}], "thresholds": [{"bond dissociation energy at 0 K": "HfCl4(py) → HfCl4 + pyridine", "eV": {"ωB97M-V": 1.02, "PBE0-D3(BJ)": 0.99, "r²SCAN-D4": 0.97, "B2GP-PLYP-D3(BJ)": 1.12}, "agreement": "They agree on its sign, and span 0.15 eV (15% of ωB97M-V's).", "of_which_eV": {"zero-point": -0.07, "spin–orbit": 0.0}}, {"dissociative ionisation": "e⁻ + HfCl4(py) → HfCl4⁺ + pyridine + 2 e⁻", "eV": {"ωB97M-V": 12.44, "PBE0-D3(BJ)": 12.22, "r²SCAN-D4": 12.17, "B2GP-PLYP-D3(BJ)": 12.53}, "agreement": "They agree on its sign, and span 0.36 eV (3% of ωB97M-V's).", "of_which_eV": {"zero-point": -0.07, "spin–orbit": 0.01}, "dissociation_energy_of_HfCl4(py)⁺_into_these_in_ωB97M-V_eV": 2.9}, {"dissociative ionisation": "e⁻ + HfCl4(py) → HfCl4 + pyridine⁺ + 2 e⁻", "eV": {"ωB97M-V": 10.14, "PBE0-D3(BJ)": 9.93, "r²SCAN-D4": 9.79, "B2GP-PLYP-D3(BJ)": 10.24}, "agreement": "They agree on its sign, and span 0.45 eV (4% of ωB97M-V's).", "of_which_eV": {"zero-point": -0.12, "spin–orbit": 0.0}, "dissociation_energy_of_HfCl4(py)⁺_into_these_in_ωB97M-V_eV": 0.61}, {"dissociative attachment": "e⁻ + HfCl4(py) → HfCl4⁻ + pyridine", "eV": {"ωB97M-V": -0.15, "PBE0-D3(BJ)": -0.14, "r²SCAN-D4": -0.15, "B2GP-PLYP-D3(BJ)": 0.05}, "agreement": "They leave its sign open, as one is within 0.05 eV of zero, and span 0.20 eV (133% of ωB97M-V's).", "of_which_eV": {"zero-point": -0.09, "spin–orbit": 0.02}, "dissociation_energy_of_HfCl4(py)⁻_into_these_in_ωB97M-V_eV": 1.29}, {"ion pair": "e⁻ + HfCl4(py) → HfCl4⁻ + pyridine⁺ + e⁻", "eV": {"ωB97M-V": 8.97, "PBE0-D3(BJ)": 8.81, "r²SCAN-D4": 8.67, "B2GP-PLYP-D3(BJ)": 9.17}, "agreement": "They agree on its sign, and span 0.50 eV (6% of ωB97M-V's).", "of_which_eV": {"zero-point": -0.15, "spin–orbit": 0.02}}]}], "notes": ["In ωB97M-V the lowest dissociative ionisation here is e⁻ + HfCl4(py) → HfCl4 + pyridine⁺ + 2 e⁻, at 10.14 eV. It's the lowest in the other methods too.", "In ωB97M-V the lowest dissociative attachment here is e⁻ + HfCl4(py) → HfCl4⁻ + pyridine, at -0.15 eV. It's the lowest in the other methods too."]}, "structures": [{"species": "HfCl4(py)", "spin": "singlet", "in_ωB97X-D3(BJ)": {"parts": [{"part": "Hf", "count": 1, "Hirshfeld_charge_e": 0.59}, {"part": "Cl", "count": 3, "distances_Å": {"Hf–Cl": 2.344}, "Hirshfeld_charge_e": -0.22}, {"part": "Cl", "count": 1, "distances_Å": {"Hf–Cl": 2.356}, "Hirshfeld_charge_e": -0.2}, {"part": "py", "count": 1, "distances_Å": {"Hf–N": 2.419}, "Hirshfeld_charge_e": 0.25}], "angles_degrees": {"Cl–Hf–Cl": [96, 97, 118, 119], "Cl–Hf–N": [82, 85, 178]}, "zero_point_energy_eV": 2.638, "atoms_Å": "Hf 0.000 0.000 0.000; Cl -1.213 1.145 -1.647; Cl 1.281 -1.327 -1.461; Cl 1.033 1.886 0.954; Cl -1.869 -0.958 1.069; C 0.820 -1.892 2.680; C 1.638 -2.517 3.617; C 3.018 -2.370 3.509; C 3.530 -1.599 2.464; C 2.642 -1.010 1.574; N 1.310 -1.152 1.677; H -0.266 -1.981 2.727; H 1.187 -3.109 4.416; H 3.689 -2.848 4.228; H 4.603 -1.452 2.334; H 3.006 -0.400 0.745"}}, {"species": "HfCl4(py)⁺", "spin": "doublet", "⟨S²⟩_in_ωB97M-V": 0.76, "starts_relaxed": {"by the learned potential": 24, "by DFT": 3}, "in_ωB97X-D3(BJ)": {"parts": [{"part": "Hf", "count": 1, "Hirshfeld_charge_e": 0.67, "Hirshfeld_spin": 0.01}, {"part": "Cl", "count": 2, "distances_Å": {"Hf–Cl": 2.294}, "Hirshfeld_charge_e": -0.1, "Hirshfeld_spin": 0.0}, {"part": "Cl", "count": 1, "distances_Å": {"Hf–Cl": 2.468}, "Hirshfeld_charge_e": 0.06, "Hirshfeld_spin": 0.52}, {"part": "Cl", "count": 1, "distances_Å": {"Hf–Cl": 2.464}, "Hirshfeld_charge_e": 0.02, "Hirshfeld_spin": 0.47}, {"part": "py", "count": 1, "distances_Å": {"Hf–N": 2.244}, "Hirshfeld_charge_e": 0.46, "Hirshfeld_spin": 0.0}], "angles_degrees": {"Cl–Hf–Cl": [63, 101, 114, 121, 125], "Cl–Hf–N": [84, 97, 147]}, "zero_point_energy_eV": 2.633, "atoms_Å": "Hf 0.000 0.000 0.000; Cl -2.265 -0.286 -0.222; Cl 0.113 2.420 0.468; Cl 0.846 -0.873 1.940; Cl 1.388 1.372 -1.504; C 1.903 -2.141 -1.232; C 2.384 -3.167 -2.029; C 1.531 -3.737 -2.978; C 0.226 -3.257 -3.095; C -0.187 -2.227 -2.263; N 0.638 -1.678 -1.346; H 2.536 -1.671 -0.475; H 3.411 -3.514 -1.902; H 1.882 -4.550 -3.620; H -0.472 -3.675 -3.823; H -1.200 -1.825 -2.316"}}, {"species": "HfCl4(py)⁻", "spin": "doublet", "⟨S²⟩_in_ωB97M-V": 0.77, "starts_relaxed": {"by the learned potential": 24, "by DFT": 3}, "in_ωB97X-D3(BJ)": {"parts": [{"part": "Hf", "count": 1, "Hirshfeld_charge_e": 0.58, "Hirshfeld_spin": 0.09}, {"part": "Cl", "count": 2, "distances_Å": {"Hf–Cl": 2.398}, "Hirshfeld_charge_e": -0.29, "Hirshfeld_spin": 0.0}, {"part": "Cl", "count": 2, "distances_Å": {"Hf–Cl": 2.438}, "Hirshfeld_charge_e": -0.31, "Hirshfeld_spin": 0.01}, {"part": "py", "count": 1, "distances_Å": {"Hf–N": 2.104}, "Hirshfeld_charge_e": -0.37, "Hirshfeld_spin": 0.88}], "angles_degrees": {"Cl–Hf–Cl": [89, 90, 91, 127, 180], "Cl–Hf–N": [90, 116, 117]}, "zero_point_energy_eV": 2.528, "atoms_Å": "Hf 0.000 0.000 0.000; Cl 2.240 0.670 0.534; Cl -1.135 -1.972 0.757; Cl -0.798 1.238 1.943; Cl 0.812 -1.243 -1.934; C -1.130 2.662 -1.077; C -1.842 3.504 -1.889; C -2.598 3.002 -2.983; C -2.559 1.596 -3.180; C -1.828 0.787 -2.352; N -1.090 1.276 -1.268; H -0.563 3.035 -0.224; H -1.819 4.575 -1.668; H -3.174 3.661 -3.636; H -3.108 1.130 -4.005; H -1.775 -0.292 -2.509"}}], "run_times": ["ωB97X-D3(BJ) relaxations of a neutral species, with its vibrations, and its single points in four functionals and with spin–orbit coupling, and its ions at that structure, its Hartree–Fock orbitals and its dipole in small fields, in PySCF, 2 runs (15 to 16 atoms): 1,651 to 1,660 s each on 16 vCPUs (AMD EPYC, Intel Xeon).", "search over the ions' shapes, conformers and spins, with the learned potential OrbMol-v2, 4 runs (5 to 16 atoms): 21 to 86 s each on 4 vCPUs (AMD EPYC).", "ωB97X-D3(BJ) relaxations of a cation, with its vibrations, and its single points in four functionals and with spin–orbit coupling, in PySCF, 2 runs (15 to 16 atoms): 797 to 1,625 s each on 16 vCPUs (AMD EPYC).", "ωB97X-D3(BJ) relaxations of an anion, with its vibrations, and its single points in four functionals and with spin–orbit coupling, in PySCF, 2 runs (15 to 16 atoms): 1,115 to 2,518 s each on 16 vCPUs (AMD EPYC).", "search over shapes, conformers and spins, with the learned potential OrbMol-v2 (15 atoms): 61 s on 4 vCPUs (AMD EPYC).", "ωB97X-D3(BJ) relaxations of a neutral species, with its vibrations, and its single points in four functionals and with spin–orbit coupling, and its ions at that structure, its Hartree–Fock orbitals and its dipole in small fields, in PySCF, 2 runs (1 to 11 atoms): 20 to 590 s each on 4 vCPUs (AMD EPYC).", "ωB97X-D3(BJ) relaxations of a cation, with its vibrations, and its single points in four functionals and with spin–orbit coupling, in PySCF, 2 runs (1 to 11 atoms): 14 to 1,861 s each on 4 vCPUs (AMD EPYC, Intel Xeon).", "ωB97X-D3(BJ) relaxations of an anion, with its vibrations, and its single points in four functionals and with spin–orbit coupling, in PySCF (1 atoms): 13 s on 4 vCPUs (AMD EPYC).", "ωB97X-D3(BJ) relaxations of a neutral species, with its vibrations, and its single points in four functionals and with spin–orbit coupling, and its ions at that structure, its Hartree–Fock orbitals and its dipole in small fields, in PySCF (5 atoms): 891 s on 8 vCPUs (AMD EPYC).", "ωB97X-D3(BJ) relaxations of a cation, with its vibrations, and its single points in four functionals and with spin–orbit coupling, in PySCF (5 atoms): 657 s on 8 vCPUs (AMD EPYC).", "ωB97X-D3(BJ) relaxations of an anion, with its vibrations, and its single points in four functionals and with spin–orbit coupling, in PySCF (5 atoms): 615 s on 8 vCPUs (Intel Xeon).", "ωB97X-D3(BJ) relaxations of an anion, in PySCF (11 atoms): 216 s on 4 vCPUs (AMD EPYC)."]}